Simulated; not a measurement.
{"formula": "InCl", "space_group": "P2_13", "property": "a calculation that gave no result", "of": "relaxed structure and ground state", "method": {"name": "SCAN", "program": "VASP 6.6.1", "in_general": "The crystal is relaxed with density functional theory in VASP, a plane-wave PAW code, using SCAN, a meta-GGA functional, with spin. DFT starts from a learned potential's guess (PET-MAD or PET-OMat) where that lies near the starting structure, and from the starting structure too where the guess goes far. A few collinear magnetic orders are tried wherever a moment survives, and the relaxation keeps the starting symmetry unless such an order lowers it. All this is at 0 K, for perfectly ordered crystals, without zero-point energy, spin–orbit coupling, a Hubbard U or long-range dispersion forces. VASP gives the energies, forces and stresses, and our own optimiser moves the atoms and the cell, with the stress corrected for the finite cutoff."}, "notes": ["Its times may leave out other runs that it had begun."], "structure": {"relaxed_in": null, "starting_structure": "a measured one from the Crystallography Open Database", "before_relaxation": {"space_group": "P2_13", "cell": {"a": 12.368}, "sites": [["In", "4a", 0.032, 0.032, 0.032], ["In", "4a", 0.469, 0.469, 0.469], ["In", "12b", 0.028, 0.752, 0.778], ["In", "12b", 0.0292, 0.7487, 0.2788], ["Cl", "4a", 0.2029, 0.2029, 0.2029], ["Cl", "4a", 0.7983, 0.7983, 0.7983], ["Cl", "12b", 0.004, 0.304, 0.9472], ["Cl", "12b", 0.0097, 0.3025, 0.45]]}}, "notes_on_the_results": {"notes": ["It was stopped before it finished."]}, "run_times": {"this_calculation": ["The learned potential PET-MAD, first guess at the structure, which DFT may not use (64 atoms): 14 s on 4 vCPUs (AMD EPYC).", "VASP, SCAN single point (64 atoms, 4 k-points, spin-polarised, light settings): 39 min on 16 vCPUs (Intel Xeon).", "The learned potential PET-OMat, finite-difference Hessian to precondition DFT's relaxation (64 atoms): 15 s on 4 vCPUs (AMD EPYC).", "VASP, SCAN relaxation, unfinished (64 atoms, 4 k-points): 6.0 h on 16 vCPUs (AMD EPYC).", "Together these used 106 vCPU-hours."]}}